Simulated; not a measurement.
{"formula": "CoCO3", "space_group": "R-3c", "property": "the elastic constants, and the bulk, shear and Young's moduli", "method": {"name": "small strains, starting from the crystal as relaxed in rVV10", "program": "VASP 6.6.1", "run_in": "rVV10", "as_run": ["VASP strained the relaxed crystal, in rVV10."], "by_quantity": ["bulk modulus: rVV10, Hill's mean"], "in_general": "The cell is strained slightly along each independent direction, its atoms are relaxed, and the elastic constants are read from the stresses, in the ground state's own method and magnetic order. The moduli are Hill's means for a dense polycrystal at 0 K. They say how a perfect crystal gives at first, and nothing of when it yields or breaks. Our DFT code, VASP or ABINIT gives the forces and stresses, and our own scripts fit the constants to them. Outside our DFT code they also relax the atoms, and they correct VASP's stress for its cutoff."}, "notes": ["VASP strained the relaxed crystal, in rVV10."], "structure": {"cell": {"a": 4.699, "c": 14.911}, "sites": [["Co", "6b", 0, 0, 0], ["C", "6a", 0, 0, 0.25], ["O", "18e", 0.2765, 0, 0.25]], "relaxed_in": "rVV10", "starting_structure": "a measured one from the Crystallography Open Database"}, "values": {"bulk_modulus_in_GPa": 127, "shear_modulus_in_GPa": 54, "Young's_modulus_in_GPa": 142}, "notes_on_the_results": {"notes": ["Elastic constants in GPa (atoms relaxed under strains of about 1%, x along a and y in the plane of a and b): C₁₁ = 240, C₁₂ = 114, C₁₃ = 81.1, C₃₃ = 151, C₄₄ = 49.4, C₁₄ = 13.6.", "A polycrystal, by Hill's mean: bulk modulus 127 GPa, shear modulus 54.0 GPa, Young's modulus 142 GPa, Poisson's ratio 0.31."]}, "run_times": {"this_calculation": ["The learned potential PET-OMat, finite-difference Hessian to precondition DFT's relaxation, 5 runs (10 atoms): 8 to 9 s each on 4 vCPUs (Intel Xeon), summing to 43 s.", "VASP, rVV10 relaxation in a fixed cell for the elastic constants, 5 runs (10 atoms, 675 k-points, spin-polarised): from 4.5 min (2 steps) to 13 min (4 steps) on 16 vCPUs, summing to 52 min.", "Together these used 14 vCPU-hours."]}}